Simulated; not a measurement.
{"formula": "ZnNiCrO4", "space_group": "Imma", "property": "magnetic ground state among collinear orders", "method": {"name": "r²SCAN+U (U = 2.4 eV on Ni and 1 eV on Cr)", "program": "dft", "known_error": "On oxides and halides with a U in our tests, it told rightly whether a magnet has a net moment or is an antiferromagnet in 158 of 184, missed measured ordered moments by 0.3 μB on average, and gave an order to 10 of 11 that really have none. Its competing phases and elements may have used any of our builds. Put on one zero, their energies agreed within 0.13 meV per atom in nine of ten, but about one magnetic run in fifty ended in another state."}, "notes": ["The moments are spins alone, and a site's is that within a sphere whose radius is about 0.4 of its atom's shortest bond.", "A label such as O1 counts that element's sites, in the structure's order.", "The polarisation is averaged over about 0.1 eV."], "caution": "Some of these results are doubtful; see the notes after them.", "structure": {"cell": {"a": 5.811, "b": 5.845, "c": 8.36}, "sites": [["Zn", "4e", 0, 0.25, 0.6308], ["Ni", "4c", 0.25, 0.25, 0.25], ["Cr", "4a", 0, 0, 0], ["O", "8h", 0, 0.022, 0.2314], ["O", "8i", 0.2249, 0.25, 0.0021]], "relaxed_in": "r²SCAN+U (U = 2.4 eV on Ni and 1 eV on Cr)", "starting_structure": "a calculated one from the Alexandria database"}, "values": {"magnetic_order": "ferromagnetic", "kind_of_order_is_decided_in_this_method": true, "net_moment_μB_per_formula_unit": 4.0, "magnetisation_T": 0.66, "site_moments_μB": {"Ni": 1.44, "Cr": 2.18, "O1": -0.08}, "spin_polarisation_at_fermi_level_percent": 100, "whole_band_gap_of_the_insulating_spin_eV": 3.93, "list_of_orders": [{"order": "parallel spins", "energy_meV_per_magnetic_atom": 0}, {"order": "spins opposed in half of the Ni–Ni pairs at 2.91 Å, half of the Cr–Cr pairs at 2.92 Å and half at 5.09 Å", "energy_meV_per_magnetic_atom": 38}, {"order": "spins opposed in all of the Ni–Ni pairs at 2.91 Å, all of the Cr–Cr pairs at 2.92 Å and all at 5.09 Å", "energy_meV_per_magnetic_atom": 41}, {"order": "Cr opposed to Ni", "energy_meV_per_magnetic_atom": 107}]}, "ground_state": {"method": "r²SCAN+U", "program": "dft", "energy_above_hull_meV_per_atom": 10}, "notes_on_the_results": {"notes": ["By their coarse meshes of k-points, the list's energies can be several meV off.", "This is the lowest state found from 12 collinear starts. The list's distances and energies, per Ni or Cr atom, are from rougher runs with fewer k-points, on the structure relaxed from parallel spins. With the two compared states relaxed and with the full k-points, the best other state (spins opposed in none of the Ni–Ni pairs at 2.91 Å, all of Cr–Cr at 2.92 Å and all at 5.09 Å) lies 30 meV per Ni or Cr atom higher. The list leaves out further states, from +48 up.", "The electrons with a U may settle in several states, and this is the lowest that a search found in this cell.", "It is a half-metal, with its gap in the minority spin.", "The crystal comes out as a metal with its U, which suits insulators: a U favours moments, and an order of charges or orbitals that would open a gap can be missed."]}}